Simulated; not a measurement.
{"formula": "Li3VO4", "space_group": "Pmn2_1", "property": "electric field gradients and quadrupole couplings", "method": {"name": "r²SCAN", "program": "dft", "known_error": "In our tests on 74 crystals, 83 quadrupole couplings of various elements lay typically 10% from the measured ones, and within 25% four times in five, though small ones can be far off."}, "notes": ["The gradients are for atoms at rest. Vzz is the tensor's principal value of largest size. A coupling is the size of eQVzz/h, for the isotope's tabulated quadrupole moment Q (Stone, IAEA, INDC(NDS)-0833, 2021). A site's number counts its element's sites in the structure's order.", "The remaining notes are on the crystal's structure and ground state.", "In a chromate or an alkali metal's vanadate, the gap in r²SCAN can be too wide, as four were by 15 to 23% in our tests."], "values": {"sites": {"Li1": {"Vzz_1e21_V_per_m2": -0.064, "asymmetry": 0.43, "isotope": "7Li", "quadrupole_coupling_size_MHz": 0.062, "highest_NQR_line_MHz": 0.032}, "Li2": {"Vzz_1e21_V_per_m2": -0.037, "asymmetry": 0.48, "isotope": "7Li", "quadrupole_coupling_size_MHz": 0.036, "highest_NQR_line_MHz": 0.019}, "V": {"Vzz_1e21_V_per_m2": 1.19, "asymmetry": 0.03, "Vzz_axis": "towards a neighbouring O", "isotope": "51V", "quadrupole_coupling_size_MHz": 1.49, "highest_NQR_line_MHz": 0.32}, "O1": {"Vzz_1e21_V_per_m2": 2.01, "asymmetry": 0.3, "isotope": "17O", "quadrupole_coupling_size_MHz": 1.24, "highest_NQR_line_MHz": 0.367}, "O2": {"Vzz_1e21_V_per_m2": 2.23, "asymmetry": 0.22, "isotope": "17O", "quadrupole_coupling_size_MHz": 1.38, "highest_NQR_line_MHz": 0.41}, "O3": {"Vzz_1e21_V_per_m2": 2.07, "asymmetry": 0.05, "isotope": "17O", "quadrupole_coupling_size_MHz": 1.28, "highest_NQR_line_MHz": 0.385}}}, "structure": {"cell": {"a": 6.286, "b": 5.413, "c": 4.923}, "sites": [["Li", "2a", 0, 0.1675, 0], ["Li", "4b", 0.2475, 0.3322, 0.4996], ["V", "2a", 0, 0.8303, 0.4907], ["O", "2a", 0, 0.1313, 0.5988], ["O", "2a", 0, 0.8274, 0.1436], ["O", "4b", 0.2247, 0.6802, 0.6005]], "relaxed_in": "r²SCAN", "starting_structure": "a measured one from the Crystallography Open Database"}, "measured": ["The measured quadrupole coupling of its V atoms is 1.44 MHz, for ⁵¹V, at room temperature, by nuclear magnetic resonance, on a single crystal (Lim et al., Journal of the Physical Society of Japan, 2003)."], "ground_state": {"method": "r²SCAN", "program": "dft", "energy_above_hull_meV_per_atom": 0, "magnetic_order": "none"}, "notes_on_the_results": {"notes": ["Among the atoms of V, Vzz lies along 2 different directions.", "By Löwdin's projections, V's d orbitals hold 3.29 electrons, and dxy + dx²−y² − (dxz + dyz)/2 − dz² is +0.01, with z along the axis of Vzz. These counts move charge from anions to cations, so they compare only between sites with like neighbours, and to about 0.03 electron. A positive imbalance makes Vzz more positive, but uneven p orbitals, which aren't counted, often outweigh it."]}, "run_times": {"this_property": ["r²SCAN single point with electric field gradients (16 atoms, 240 k-points): 20 s on 4 vCPUs (AMD EPYC).", "r²SCAN single point (16 atoms, 240 k-points): 21 s on 4 vCPUs (AMD EPYC).", "Together these used 2.7 vCPU-minutes."]}}